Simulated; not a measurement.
{"formula": "NaNO3", "space_group": "R-3c", "property": "electronic permittivity and Born charges", "method": {"name": "HSE06 perturbation theory, with the ions held, on the structure from r²SCAN", "program": "dft", "known_error": "In our tests of HSE06 on 19 crystals without moments, the electronic permittivity was typically 2% from the measured one, and at worst 35% too low."}, "notes": ["The indices and the reflectance, at normal incidence, hold well below the gap and above the vibrations, and the polarisability is by Clausius and Mossotti's relation. A single permittivity is a mean over directions, and the single index and the reflectance follow from the mean electronic permittivity. The principal indices are listed lowest first, and the birefringence is their spread.", "Tensors have x along a and y in the plane of a and b, and a Born tensor is that of the atom at its site's listed position, with a row for each direction of the field.", "The structure's stability wasn't tested in HSE06.", "The remaining notes are on the crystal's structure and ground state.", "The gap in r²SCAN is typically 20 to 30% too narrow, by our tests."], "values": {"electronic_permittivity": 2.17, "refractive_index": 1.47, "principal_refractive_indices": [1.327, 1.543, 1.543], "birefringence": 0.216, "reflectance_below_the_gap": 0.037, "electronic_polarisability_Å3_per_formula_unit": 4.09, "electronic_permittivity_tensor": [[2.38, 0, 0], [0, 2.38, 0], [0, 0, 1.76]], "born_charges_e": [{"site": "Na", "mean": 1.15, "tensor": [[1.2, 0.16, 0], [-0.16, 1.2, 0], [0, 0, 1.04]]}, {"site": "N", "mean": 2.0, "tensor": [[2.87, 0, 0], [0, 2.87, 0], [0, 0, 0.24]]}, {"site": "O", "mean": -1.05, "tensor": [[-1.98, 0, 0], [0, -0.73, -0.05], [0, -0.03, -0.43]]}]}, "measured": ["The measured refractive index is 1.336, for visible light polarised along c (quoted by Fleischer et al., U.S. Geological Survey Bulletin 1627, 1984).", "The measured refractive index is 1.587, for visible light polarised in the basal plane (quoted by Fleischer et al., U.S. Geological Survey Bulletin 1627, 1984).", "An index that is measured with visible or near-infrared light lies above its long-wavelength limit, and the more so the nearer the light is to the gap.", "Measured: refractive index 1.5 (nitratine, at 589 nm, mean refractive index).", "Measured: size of the birefringence 0.248 (nitratite, at 589 nm).", "Measured: size of the birefringence 0.251 (nitratite, at 589 nm, uniaxial negative).", "Measured: size of the birefringence 0.251 (soda-niter, single crystal, at 589 nm)."], "structure": {"cell": {"a": 5.075, "c": 16.39}, "sites": [["Na", "6b", 0, 0, 0], ["N", "6a", 0, 0, 0.25], ["O", "18e", 0.2466, 0, 0.25]], "relaxed_in": "r²SCAN", "starting_structure": "a measured one from the Crystallography Open Database"}, "ground_state": {"method": "r²SCAN", "program": "dft", "energy_above_hull_meV_per_atom": 0, "magnetic_order": "none"}, "run_times": {"this_property": ["HSE06 single point (10 atoms, 25 k-points): 5 s on 16 vCPUs (AMD EPYC).", "HSE06 DFPT permittivity and Born charges with their ground state (10 atoms, 25 k-points, further k-points of its own for the field's response): 20 s on 16 vCPUs (AMD EPYC).", "Together these used 6.7 vCPU-minutes."]}}